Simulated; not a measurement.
{"formula": "K2InCrBr6", "space_group": "P2_1/c", "property": "magnetic ground state among collinear orders", "method": {"name": "r²SCAN+U+rVV10 (U = 1 eV on Cr)", "program": "dft", "known_error": "On oxides and halides with a U in our tests, it told rightly whether a magnet has a net moment or is an antiferromagnet in 158 of 184, missed measured ordered moments by 0.3 μB on average, and gave an order to 10 of 11 that really have none. Its competing phases and elements may have used any of our builds. Put on one zero, their energies agreed within 0.13 meV per atom in nine of ten, but about one magnetic run in fifty ended in another state."}, "notes": ["The moments are spins alone, and a site's is that within a sphere whose radius is about 0.4 of its atom's shortest bond.", "In our tests on five chlorides and bromides, the gap in r²SCAN with a U was up to 1.5 eV too narrow."], "caution": "Some of these results are doubtful; see the notes after them.", "structure": {"cell": {"a": 7.312, "b": 7.91, "c": 13.022, "beta": 124.4}, "sites": [["K", "4e", 0.2873, 0.086, 0.7544], ["In", "2a", 0, 0, 0], ["Cr", "2d", 0.5, 0, 0.5], ["Br", "4e", 0.1745, 0.0192, 0.2731], ["Br", "4e", 0.2581, 0.6673, 0.0475], ["Br", "4e", 0.383, 0.2213, 0.0472]], "relaxed_in": "r²SCAN+U+rVV10 (U = 1 eV on Cr)", "starting_structure": "a calculated one from the Alexandria database"}, "values": {"magnetic_order": "antiferromagnetic", "kind_of_order_is_decided_in_this_method": true, "net_moment_μB_per_formula_unit": 0.0, "site_moments_μB": {"Cr": [3.1, -3.1]}, "list_of_orders": [{"order": "the ground state's order (spins opposed in all of the Cr–Cr pairs at 7.29 Å and none at 7.60 Å)", "energy_meV_per_magnetic_atom": -18.5}, {"order": "spins opposed in all of the Cr–Cr pairs at 7.29 Å and all at 7.60 Å", "energy_meV_per_magnetic_atom": -16.9}, {"order": "spins opposed in none of the Cr–Cr pairs at 7.29 Å and half at 7.60 Å", "energy_meV_per_magnetic_atom": -15.5}, {"order": "spins opposed in none of the Cr–Cr pairs at 7.29 Å and all at 7.60 Å", "energy_meV_per_magnetic_atom": -14.4}, {"order": "parallel spins", "energy_meV_per_magnetic_atom": 0}]}, "ground_state": {"method": "r²SCAN+U+rVV10", "program": "dft", "energy_above_hull_meV_per_atom": 53}, "notes_on_the_results": {"notes": ["By their coarse meshes of k-points, the list's energies can be several meV off.", "Spins are opposed in all of the Cr–Cr pairs at 7.31 Å and in none at 7.60 Å. The spins form alternating (1 0 −2) layers, 6.1 Å apart. With its spins parallel, the net moment is 3.00 μB per formula unit, which counts the spin outside the spheres too.", "This is the lowest state found from six collinear starts. The list's distances and energies, per Cr, are from rougher runs with fewer k-points, on the structure relaxed from parallel spins. With the two compared states relaxed and with the full k-points, this state lies 22 meV per Cr below parallel spins. The list leaves out further states, from −13.8 up."]}}